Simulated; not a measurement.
{"formula": "PrAlO3", "space_group": "R-3c", "property": "relaxed structure and ground state", "method": {"name": "RPBE", "program": "our DFT code", "in_general": "The crystal is relaxed with density functional theory in our DFT code, a plane-wave PAW code, using RPBE, a GGA functional, with spin. DFT starts from a learned potential's guess (PET-MAD or PET-OMat) where that lies near the starting structure, and from the starting structure too where the guess goes far. A few collinear magnetic orders are tried wherever a moment survives, and the relaxation keeps the starting symmetry unless such an order lowers it. All this is at 0 K, for perfectly ordered crystals, without zero-point energy, spin–orbit coupling, a Hubbard U or long-range dispersion forces.", "caveats": ["Holding 4f in the core can leave false steps in formation energy against La and Lu, which keep it in the valence. We haven't measured them in RPBE. A frozen 4f shell overstates the lanthanides' contraction. In our r²SCAN tests against measured cells, insulators' volumes were typically 2% too large with Pr or Nd and 1 to 2% too small with Dy to Tm, against 0.5% too large with Y, La or Lu.", "Our PAW files hold the 4f electrons of Pr in the core, as those of a trivalent ion, so its 4f moments and levels are left out unless a method treats that shell by name."]}, "notes": ["Pr is calculated as trivalent, with its 4f electrons held in the core, so their moment and levels are left out. Its PAW file is pslibrary's, regenerated by Quantum ESPRESSO 7.5's atomic code with an added f projector that was set by agreement with VASP.", "Holding 4f in the core can leave false steps in formation energy against La and Lu, which keep it in the valence. We haven't measured them in RPBE. A frozen 4f shell overstates the lanthanides' contraction. In our r²SCAN tests against measured cells, insulators' volumes were typically 2% too large with Pr or Nd and 1 to 2% too small with Dy to Tm, against 0.5% too large with Y, La or Lu."], "values": {"volume_Å3_per_atom": 11.31, "density_g_per_cm3": 6.34, "formation_energy_eV_per_atom": -2.993, "band_gap_eV": 4.21, "least_direct_gap_eV": 4.25, "magnetic_order_without_4f_moments": "none"}, "structure": {"cell": {"a": 5.448, "c": 13.197}, "sites": [["Pr", "6a", 0, 0, 0.25], ["Al", "6b", 0, 0, 0], ["O", "18e", 0.4501, 0, 0.25]], "relaxed_in": "RPBE", "starting_structure": "a calculated one from the Materials Project", "before_relaxation": {"space_group": "R-3c", "cell": {"a": 5.348, "c": 12.972}, "sites": [["Pr", "6a", 0, 0, 0.25], ["Al", "6b", 0, 0, 0], ["O", "18e", 0.4575, 0, 0.25]]}}, "notes_on_the_results": {"notes": ["Relaxed PrAlO₃: space group R-3c, 10 atoms in the primitive cell, 11.31 Å³ per atom, 6.34 g/cm³", "Neighbours: Pr has 12 O (3 at 2.45, 6 at 2.72 and 3 at 3.00 Å) [PrO₁₂ cuboctahedron]. Al has 6 O at 1.94 Å [AlO₆ octahedron]. O has 2 Al at 1.94 Å (164° apart) and 4 Pr (1 at 2.45, 2 at 2.72 and 1 at 3.00 Å). The shortest Pr–Al distance is 3.30 Å, Pr–Pr 3.84 Å and Al–Al 3.84 Å.", "Formation energy: −2.993 eV per atom, from double hcp Pr (space group P6_3/mmc), fcc Al (space group Fm-3m) and O₂ molecules.", "Magnetism: no moments survive from a start with parallel spins. Pr's 4f moment is left out, since its 4f electrons are held in the core.", "Band gap (RPBE): 4.21 eV, indirect, from the zone-boundary point k = (0, 0.5, 1) to Γ. The least direct gap is 4.25 eV, at Γ. Here k is in the reciprocal axes of the conventional cell."]}, "run_times": {"this_calculation": ["Our DFT code, RPBE single point, 2 runs (10 atoms): 2 s (7×7×7 k-mesh) and 3 s (108 k-points, spin-polarised) on 4 vCPUs (AMD EPYC).", "Our DFT code, RPBE relaxation (10 atoms, 108 k-points, 6 steps): 5 s on 4 vCPUs (AMD EPYC).", "Our DFT code, RPBE single point with band energies, 2 runs (10 atoms, 108 k-points): 2 s (bands at 16 k-points) and 3 s (bands at 66 k-points) on 4 vCPUs (AMD EPYC).", "Together these used 60 vCPU-seconds."]}}